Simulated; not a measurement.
{"guest": "Hf", "face": "NiAl(110)", "about": "Hf in place of Ni, from the face inwards. That bears on whether it gathers at the face of a growing film of NiAl, or is buried in it. The face was cut from the crystal with a = 2.88 Å, with Al and Ni outermost.", "method": "Plane-wave PAW DFT in VASP 6.6.1, with its usual datasets at 450 eV. rev-vdW-DF2 made the structures, from the proposals of the learned potential PET-MAD. RPBE, BEEF-vdW and r²SCAN+rVV10 are single points on those, with all lengths scaled to each one's own lattice. The face is an ideal one, in a small cell with no other defect, and energies are electronic unless they say otherwise. The slab is Al36Ni36, 10.3 Å thick with its lowest 24 atoms held, in a cell of 0.70 nm² by 23.7 Å. Its k-mesh is 3×3 for structures and 4×4 shifted for energies, which are extrapolated from a Gaussian smearing of 0.2 eV, and have a dipole correction. The slab's runs have no spin, and each state was tested for a magnet from one start in rev-vdW-DF2. Against rev-vdW-DF2's, lengths are +1.3% in RPBE, +0.7% in BEEF-vdW, -0.7% in r²SCAN+rVV10. The guest is counted from solid Hf, and the atom that it replaces from ferromagnetic solid Ni, which needn't be in equilibrium with this compound.", "search": "One Ni atom was replaced in each of 3 of its planes. At each site, PET-MAD relaxed 32 starts up to 1.5 Å off the site, and DFT the lowest one or two that stayed within 2.4 Å of it and left the other atoms on theirs. Any structure in which whole planes of the film had slid was set aside, even if lower, since these values are for the unfaulted film. The guest may be lower between the atoms, on top of the face, or where a neighbour has filled the site, none of which is sought here, and nor is any barrier.", "known_errors": ["Our check against measurements, mostly quoted ones, had only lone atoms in pure metals, with no halogen and only two on a lattice site. It added the interstitials' zero-point energies. For the deepest H's energy against the enthalpy of solution in the bulk, in 14 cases (H), rev-vdW-DF2 was off by a mean 0.11 eV (24% of their mean size), and by 21% in the changes between them, which met our mark. The first figure is 42% in RPBE, 52% in BEEF-vdW and 23% in r²SCAN+rVV10. For the face's state against the deepest, beside the enthalpy of segregation, in 15 cases (C, S, Si and H), rev-vdW-DF2 was off by a mean 0.29 eV (23% of their mean size), and by 56% in the changes between them, which missed our mark. The first figure is 25% in RPBE, 25% in BEEF-vdW and 30% in r²SCAN+rVV10. Those on a lattice site were off by 0.70 eV (50%) and 0.75 eV (79%), against measurements that we had marked beforehand as weak.", "In random samples, the differences between a case's states and tops moved by a mean 0.01 eV (1% of their mean size) and at most 0.10 eV, in 174 cases, with two more k-points each way in rev-vdW-DF2. Lone atoms' formation energies then moved by a mean 0.01 eV (1% of their mean size) and at most 0.14 eV, in 171 cases. The Bader charges' grid wasn't tested.", "Our DFT code, a second code with its own datasets, differed on the energies between states and tops by a mean 0.02 eV (1% of their mean size) and at most 0.14 eV, in 122 cases, and in r²SCAN+rVV10 by a mean 0.02 eV (1% of their mean size) and at most 0.15 eV, in 122 cases. It didn't repeat the formation energies.", "On lattice sites, a larger slab moved those differences in rev-vdW-DF2 by a mean 0.11 eV (13% of their mean size) and at most 0.53 eV, in 18 cases, and the formation energies by a mean 0.09 eV (5% of their mean size) and at most 0.59 eV, in 20 cases.", "Between the atoms, a larger slab moved those differences in rev-vdW-DF2 by a mean 0.08 eV (4% of their mean size) and at most 0.37 eV, in 9 cases, and the formation energies by a mean 0.05 eV (4% of their mean size) and at most 0.20 eV, in 9 cases.", "With three times the starts, on the same potential, 1 of 119 states and 1 of 15 tops were new or over 0.05 eV lower."], "sites": [{"site_under_the_outermost_atoms_Å": 0.2, "the_guest_lies": "in the site", "formation_energy_eV": {"rev-vdW-DF2": 1.36, "RPBE": 1.26, "BEEF-vdW": 1.36, "r²SCAN+rVV10": 1.31, "range": "0.10 eV, 8% of their mean size", "signs": "agree"}, "energy_over_that_at_4.2_Å_eV": {"rev-vdW-DF2": -1.12, "RPBE": -1.08, "BEEF-vdW": -1.06, "r²SCAN+rVV10": -1.4, "range": "0.34 eV, 29% of their mean size", "signs": "agree"}, "in_rev-vdW-DF2": {"move_off_the_site_Å": 0.64, "height_over_the_clean_face's_outermost_atoms_Å": 0.45, "nearest_neighbours_Å": {"Al": [2.7, 2.7, 2.74, 2.74, 2.9, 2.9], "Ni": [2.87, 2.87, 3.23, 3.23]}, "bader_charge_e": 0.65, "largest_move_of_a_film_atom_Å": 0.22, "it_and_its_neighbours_Å": "Hf 0.00 0.00 0.45; Al 1.50 2.21 0.01; Al -1.50 -2.21 0.01; Al 2.61 -0.73 0.00; Al -2.61 0.73 0.00; Ni -0.96 2.65 -0.11; Ni 0.96 -2.65 -0.11; Al -0.48 1.35 -2.07; Al 0.48 -1.35 -2.07; Ni 1.90 0.67 -2.09; Ni -1.90 -0.67 -2.09"}}, {"site_under_the_outermost_atoms_Å": 2.1, "the_guest_lies": "in the site", "formation_energy_eV": {"rev-vdW-DF2": 1.9, "RPBE": 1.89, "BEEF-vdW": 1.94, "r²SCAN+rVV10": 2.07, "range": "0.18 eV, 9% of their mean size", "signs": "agree"}, "energy_over_that_at_4.2_Å_eV": {"rev-vdW-DF2": -0.58, "RPBE": -0.45, "BEEF-vdW": -0.48, "r²SCAN+rVV10": -0.64, "range": "0.19 eV, 35% of their mean size", "signs": "agree"}, "in_rev-vdW-DF2": {"move_off_the_site_Å": 0.44, "height_over_the_clean_face's_outermost_atoms_Å": -1.71, "nearest_neighbours_Å": {"Ni": [2.52, 2.52, 2.87, 2.87], "Al": [2.69, 2.69, 2.72, 2.72, 2.79, 2.79, 2.87, 2.87]}, "bader_charge_e": 0.86, "largest_move_of_a_film_atom_Å": 0.59, "it_and_its_neighbours_Å": "Hf 0.00 0.00 -1.71; Ni -1.84 -0.67 -0.13; Ni 1.85 0.67 -0.13; Al 1.50 2.18 -2.16; Al -1.50 -2.19 -2.16; Al -2.59 0.72 -2.14; Al 2.59 -0.73 -2.14; Al -0.57 1.53 0.55; Al 0.57 -1.53 0.55; Al -0.49 1.38 -4.18; Al 0.49 -1.38 -4.18; Ni -0.96 2.67 -2.12; Ni 0.96 -2.67 -2.12"}}, {"site_under_the_outermost_atoms_Å": 4.2, "the_guest_lies": "in the site", "formation_energy_eV": {"rev-vdW-DF2": 2.48, "RPBE": 2.34, "BEEF-vdW": 2.42, "r²SCAN+rVV10": 2.71, "range": "0.37 eV, 15% of their mean size", "signs": "agree"}, "in_rev-vdW-DF2": {"move_off_the_site_Å": 0.18, "height_over_the_clean_face's_outermost_atoms_Å": -3.98, "nearest_neighbours_Å": {"Al": [2.66, 2.66, 2.7, 2.7, 2.71, 2.71, 2.74, 2.74], "Ni": [2.7, 2.71, 2.84, 2.84, 2.91, 2.91]}, "bader_charge_e": 0.72, "largest_move_of_a_film_atom_Å": 0.38, "it_and_its_neighbours_Å": "Hf 0.00 0.00 -3.98; Al 1.49 2.20 -4.14; Al -1.49 -2.20 -4.13; Al -2.59 0.75 -4.14; Al 2.59 -0.75 -4.14; Ni 1.86 0.65 -2.13; Ni -1.87 -0.65 -2.13; Al 0.51 -1.47 -1.76; Al -0.52 1.46 -1.76; Al -0.51 1.44 -6.26; Al 0.51 -1.44 -6.26; Ni -0.97 2.67 -4.03; Ni 0.97 -2.67 -4.03; Ni -1.86 -0.66 -6.12; Ni 1.87 0.66 -6.12"}}], "doubts": ["Some of these results are doubtful; see the notes after them."], "notes_on_the_results": {"doubts": ["The state at 0.2 Å may be a magnet, as its test with spin gave no usable energy."]}, "run_times": ["rev-vdW-DF2 single points on a crystal at several volumes in VASP, 3 runs (1 to 2 atoms): 280 to 381 s each on 16 vCPUs (AMD EPYC, Intel Xeon).", "RPBE single points on a crystal at several volumes in VASP, 3 runs (1 to 2 atoms): 28 to 41 s each on 16 vCPUs (AMD EPYC).", "BEEF-vdW single points on a crystal at several volumes in VASP, 3 runs (1 to 2 atoms): 380 to 448 s each on 16 vCPUs (AMD EPYC).", "r²SCAN+rVV10 single points on a crystal at several volumes in VASP, 3 runs (1 to 2 atoms): 86 to 334 s each on 16 vCPUs (AMD EPYC, Intel Xeon).", "a search with the learned potential PET-MAD, 4 runs (72 atoms): 47 to 69 s each on 16 vCPUs (AMD EPYC, Intel Xeon).", "rev-vdW-DF2 relaxation of a slab in VASP, with the learned potential PET-MAD choosing the steps, 5 runs (72 atoms): 625 to 1,235 s each on 16 vCPUs (AMD EPYC, Intel Xeon).", "rev-vdW-DF2 single point on a slab in VASP, with Bader's charges by critic2, 4 runs (72 atoms): 453 to 887 s each on 16 vCPUs (AMD EPYC, Intel Xeon).", "RPBE, BEEF-vdW and r²SCAN+rVV10 single points on a slab in VASP, 4 runs (72 atoms): 2,386 to 3,301 s each on 16 vCPUs (AMD EPYC).", "rev-vdW-DF2 test for spin in VASP, 4 runs (72 atoms): 1,122 to 8,147 s each on 16 vCPUs (AMD EPYC, Intel Xeon)."]}